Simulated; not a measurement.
{"film": "amorphous Ga–Zn oxide (Ga:Zn = 1:5)", "defect": "one added H", "method": "Plane-wave PAW DFT in VASP 6.6.1, with the potentials In_d, Ga_d_GW, Zn, O and H, at 450 eV, in a periodic amorphous cell of about 72 metal atoms, made self-consistent at the one k-point (¼, ¼, ¼). Each run begins with a rough one in PBEsol, which in a charged cell gives a BRMIX warning, as it starts from neutral atoms. Every run is a single point at a structure that r²SCAN relaxed in our DFT code, in a cell that a learned potential had quenched. A defect's structure is a minimum from a search about one site. It needn't be the lowest there, nor its charge the stable one. The cell has one defect for about 100 O, and a uniform background cancels any charge. Its O are matched to the perfect film's by the least movement, which also names any vacant site, and a distance from the defect is from the nearest of that site and its H. r²SCAN and LAK are meta-GGAs, and HSE06 is a screened hybrid. A shift is a core electron's binding energy, as XPS sees it, less its element's mean in the perfect cell. An initial-state shift has no hole, and is that of the depth of r²SCAN's 1s level, for the metals too. A shift with the hole comes from the cost in total energy of taking an electron from one atom's O 1s, In 3d, Ga 2p or Zn 2p shell and out of the cell, while the valence electrons relax, without spin, and the atoms and the other core electrons are held. That cost less the 1s level's depth is set against its mean over eight O, or two atoms of that metal, drawn at random from the perfect cell, and the difference is added to the initial-state shift. A defect's cell is aligned with the perfect one on the levels of the half of the atoms that lie furthest from the defect. The atoms described are any hydroxyl's O, the nearest metal to any H on metal and, where electrons are trapped, the nearby metal or pair of metals whose spheres gain most s electrons in r²SCAN. Beside an H, those must also match the metals that hold the electrons in our DFT code. If that leaves no O or no metal, the most changed one is added, which is that within 4 Å whose 1s level the defect moves most, up or down. In, Ga and Zn count as bonded to O within 2.65, 2.35 and 2.5 Å, and to H within 2.45, 2.2 and 2.25, and H to O within 1.3.", "film's_making": "The film is modelled by 7 cubic, periodic and stoichiometric cells of 150 atoms, with no surface and no hydrogen of their own. A learned potential cooled each from a melt, at 30 K/ps from 1,900 to 700 K, at no pressure. Most compositions were cooled more slowly, but those like this one then tend to crystallise. 1 more of this film's cells was dropped for beginning to crystallise. r²SCAN relaxed the cells to zero pressure, though a cube keeps a shear stress of about 1 GPa, and aged them: it put a vacancy (neutral, and +2) or a proton at each O, or a hydride beside each metal atom, relaxed, undid that and relaxed again, and kept any form that was over 0.04 eV lower with no O–O or metal–metal bond. A wider search can still find lower ones. A sputtered or ALD film isn't made so, and its structure may differ.", "known_errors": "An initial-state shift can have the wrong sign beside a defect: in our first 450 or so defects, r²SCAN's hole added 0.4 to 1.0 eV at a hydroxyl, and took 0.3 to 1.0 eV from a metal with trapped electrons, 0.2 ± 0.1 from a hydride's metal and 0.1 ± 0.2 from an O beside a vacancy. Beside a charged defect that was alone, with no free carriers, the shifts would be roughly 0.2 eV higher for each positive charge and lower for each negative one, which can be 100% of them, and that isn't added. The few drawn atoms leave the zero of the shifts with a hole unsure by about 0.04 eV, or 8% of a shift of 0.5 eV. In five defects' cells, a cutoff of 600 eV or four k-points moved r²SCAN's shifts by at most 0.01 eV, or 2% of their mean size. Between gases, such shifts were within about 5% of those of PySCF with all electrons, though each metal had only two or three gases. No larger cell was tried, and no second code has repeated a film.", "lab_check": "Against hydroxyls' measured O 1s shifts in eight crystalline hydroxides and oxyhydroxides, r²SCAN's were 14% (0.16 eV) off on average, mostly too small, which passes our bar of 25%. LAK's and HSE06's were 12% off. In amorphous InGaZnO₄, ZnGa₂O₄ and ZnAl₂O₄, seven separations of O 1s from a metal's line, less the same in that metal's own oxide, were 92% (0.23 eV) off in r²SCAN, which misses that bar, though the sources themselves scatter by 0.1 to 0.3 eV. The shifts of metal–metal bonds in GaSe and InSe had the right sign and were 33% too small, but are too few for a test. No shift at a vacancy or a hydride was checked.", "series": "XPS shifts: added H atoms in amorphous Ga–Zn oxide (Ga:Zn = 1:5)", "cell": {"name": "cell 6, site 100", "atoms_with_no_defect": "Ga12 Zn60 O78", "side_Å": 12.24, "film's_density_g/cm³": 5.27}, "charge": "+1", "hydrogen_is": "a hydroxyl", "atoms_within_4_Å_of_the_defect_or_described_below,_by_their_numbers_in_this_cell,_xyz_in_Å": "H 150: 0.00 0.00 0.00; O 85: -0.19 -0.91 0.33; O 110: -0.32 1.54 -0.57; Zn 40: 1.66 1.63 0.13; Zn 64: -2.12 1.06 0.14; Zn 50: -1.53 -1.60 -1.02; Ga 3: 0.99 -2.19 0.95; O 139: -2.30 0.14 1.86; Zn 58: 0.08 1.91 -2.49; O 88: -2.94 -0.21 -1.09; O 90: -0.43 -1.86 -2.51; O 84: 3.02 0.72 -0.86; Zn 28: -1.90 -1.83 1.96; O 100: 2.63 -1.61 1.38; O 121: 2.26 1.60 2.02; O 75: 1.30 0.40 -3.21; Zn 52: -0.56 3.52 0.08; O 140: 1.07 -3.46 -0.34; O 149: -0.09 -2.79 2.36; O 136: -2.68 -2.54 0.23; Ga 9: 2.86 -0.15 -2.44; O 93: 1.37 3.52 -0.11; Zn 63: 1.32 -2.85 -2.12; Zn 22: 2.75 -0.24 2.66; O 118: -1.40 0.82 -3.53; Zn 12: 0.93 1.77 3.36; Ga 10: -0.15 -0.54 -3.89", "about_this_form": ["The perfect film here is a lower form of the cell, to which the search for this defect led, though the drawn atoms are the first form's.", "The film doesn't go back once this defect is undone, so its changes include a lasting rearrangement."], "atoms": [{"line": "O 1s of atom 85", "is": "a hydroxyl's O", "neighbours_(and_how_many_O_each_metal_has)": "Ga at 1.84 Å (4 O), Zn at 2.03 Å (4 O); H at 0.987 Å", "from_the_defect_Å": 0.99, "in_the_perfect_film": "Ga at 1.81 Å (4 O), Zn at 1.96 Å (4 O), Zn at 2.08 Å (5 O)", "moved_from_there_Å": 0.49, "initial-state_shift_in_r²SCAN_eV": 0.36, "of_which_the_change_from_the_perfect_film_eV": 1.19, "shift_with_the_hole_eV": {"r²SCAN": 1.18, "LAK": 1.3, "HSE06": 1.2}}, {"line": "Zn 2p of atom 40", "is": "the most changed metal within 4 Å", "neighbours": "O at 1.90, 1.94, 1.98 and 2.11 Å; nearest metal Zn at 2.92 Å", "from_the_defect_Å": 2.33, "in_the_perfect_film": "O at 1.98, 2.07, 2.08, 2.09 and 2.22 Å; nearest metal Zn at 3.00 Å", "moved_from_there_Å": 0.61, "initial-state_shift_in_r²SCAN_eV": -0.03, "of_which_the_change_from_the_perfect_film_eV": 0.64, "shift_with_the_hole_eV": {"r²SCAN": -0.05, "LAK": -0.08, "HSE06": -0.06}}], "other_atoms_within_4_Å": {"columns": "the atom (and its neighbours), its distance from the defect in Å, its initial-state shift in r²SCAN, and the change in that from the perfect film, in eV", "rows": ["O 110 (Zn4) 1.68 0.10 0.64", "Zn 64 (4 O) 2.38 -0.03 0.19", "Zn 50 (4 O) 2.44 -0.10 0.32", "Ga 3 (4 O) 2.58 -0.27 0.47", "O 139 (GaZn2) 2.96 -0.26 -0.01", "Zn 58 (4 O) 3.14 0.49 0.13", "O 88 (Zn4) 3.14 -0.23 0.18", "O 90 (GaZn3) 3.15 -0.08 0.03", "O 84 (GaZn2) 3.22 -0.24 0.29", "Zn 28 (4 O) 3.28 -0.35 0.00", "O 100 (GaZn2) 3.38 -0.30 0.36", "O 121 (Zn4) 3.42 0.47 0.32", "O 75 (Ga2Zn) 3.48 0.07 0.04", "Zn 52 (4 O) 3.56 -0.04 0.32", "O 140 (GaZn2) 3.64 -0.32 0.11", "O 149 (GaZn3) 3.66 0.31 0.10", "O 136 (Zn4) 3.70 -0.20 0.15", "Ga 9 (4 O) 3.76 -0.09 0.08", "O 93 (Zn4) 3.78 -0.25 0.43", "Zn 63 (4 O) 3.78 -0.18 0.02", "Zn 22 (4 O) 3.84 -0.36 0.15", "O 118 (Ga2Zn2) 3.89 0.66 0.08", "Zn 12 (4 O) 3.91 0.52 0.05", "Ga 10 (5 O, was 4 O) 3.93 0.19 0.05"]}, "initial-state_shifts_in_r²SCAN_of_the_cell's_77_O_other_than_a_hydroxyl's": {"mean_change_from_the_perfect_film_of_the_13_within_4_Å_eV": 0.21, "greatest_eV": {"here": 0.9, "at_the_same_sites_in_the_perfect_film": 0.87}, "number_over_+0.8_eV": {"here": 1, "at_the_same_sites_in_the_perfect_film": 1}}, "rough_addition_to_the_shifts_beside_the_defect_if_it_were_alone,_with_no_background_or_free_carriers,_as_a_point_charge_in_the_film's_calculated_static_permittivity_eV": 0.25, "mean_seconds_for_one_hole_on_16_vCPUs,_with_the_last_two_starting_from_r²SCAN's_orbitals": {"the start in PBEsol": 154, "r²SCAN": 202, "LAK": 265, "HSE06": 1928}, "run_times": ["r²SCAN ground state, with core levels and field gradients, in VASP, 2 runs (150 to 151 atoms): 495 to 536 s each on 16 vCPUs (AMD EPYC).", "single points with a core hole in r²SCAN, then LAK, then HSE06, in VASP, 2 runs (151 atoms): 2,121 to 2,979 s each on 16 vCPUs (AMD EPYC).", "LAK ground state, with core levels and field gradients, in VASP (151 atoms): 449 s on 16 vCPUs (AMD EPYC).", "HSE06 ground state, with core levels and field gradients, in VASP (151 atoms): 2,380 s on 16 vCPUs (AMD EPYC)."]}